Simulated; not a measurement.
{"formula": "RbNpSnTe3", "space_group": "P2_1/m", "property": "Mössbauer parameters", "of": {"nucleus": "237Np"}, "method": {"name": "r²SCAN+rVV10", "program": "dft", "known_error": "In our tests its isomer shifts missed 6 measured ones by 6 mm/s on average, of a range of 92."}, "notes": ["The parameters are for atoms at rest. They are calculated with harder PAW data than usual. Velocities are for the γ ray of 59.54 keV. The coupling is eQVzz, for the ground level's tabulated quadrupole moment Q of +3886 mb (Stone, IAEA, INDC(NDS)-0833, 2021).", "The isomer shift is against NpAl₂, from the density at the nucleus by a straight line that is fitted to the measured shifts of 6 sites. So few sites, of which only one is in a metal, make the known error itself unsure. The one of Np(VI) was missed by 16 mm/s when it was left out of the fit. We haven't compared this nucleus's calculated couplings with measured ones.", "Spin–orbit coupling is left out, which can move the gradients at and beside Np, Sn and Te. In our tests it moved some heavy elements' by next to nothing, and Bi's in Bi₂Se₃ by over half.", "The gradients are those of the magnetic state, whose order, uneven filling of the orbitals or slight distortion can give a site a gradient or an asymmetry that the structure's symmetry forbids.", "The remaining notes are on the crystal's structure and ground state.", "A partly filled 5f shell has several states in r²SCAN, and a calculation can end in one that is up to 0.1 eV per atom above the lowest, with another gap and another ranking of the magnetic orders.", "The ground state's moments on neptunium are the spins alone, without the orbital moments that spin–orbit coupling brings. The real moments on neptunium, and their order, may be quite different, or they may vanish.", "The ground state's two gaps alone don't show whether spin–orbit coupling has inverted the bands.", "With moments on an open 5f shell, the gap in r²SCAN+rVV10 was typically one to two thirds of HSE06's in our tests, both without spin–orbit coupling, which may narrow them.", "With spin–orbit coupling a gap in r²SCAN+rVV10 is usually too narrow, unless the bands are inverted, so it needn't be nearer the real one than the gap without.", "r²SCAN+rVV10 can choose the wrong magnetic order, or give one to a crystal that really has none."], "caution": "The crystal's structure or ground state is in some doubt; see the notes after the results.", "structure": {"cell": {"a": 9.399, "b": 4.475, "c": 11.861, "beta": 108.42}, "sites": [["Rb", "2e", 0.2265, 0.25, 0.2749], ["Np", "2e", 0.6373, 0.25, 0.1593], ["Sn", "2e", 0.128, 0.25, 0.5536], ["Te", "2e", 0.1095, 0.25, 0.7882], ["Te", "2e", 0.609, 0.25, 0.8897], ["Te", "2e", 0.6554, 0.25, 0.4332]], "relaxed_in": "r²SCAN+rVV10", "starting_structure": "a calculated one from the Alexandria database"}, "values": {"sites": {"Np": {"isomer_shift_mm_per_s": 24, "quadrupole_coupling_mm_per_s": null}}}, "ground_state": {"method": "r²SCAN+rVV10", "program": "dft", "energy_above_hull_meV_per_atom": 32, "magnetic_order": "ferromagnetic", "kind_of_order_is_decided_in_this_method": false}, "notes_on_the_results": {"notes": ["At Np the calculation gives a quadrupole coupling eQVzz of +5.34 mm/s, from Vzz = +2.73 at 36° to its shortest bond (to Te) and η = 0.23, with Vzz in 10²¹ V/m².", "No quadrupole coupling is given as a value, since the f shell may be partly filled, and this calculation can't be relied on for which of its orbitals are filled.", "No hyperfine field is given, since at Np it usually comes mostly from the 5f electrons' orbital moment, which needs spin–orbit coupling.", "The remaining notes are on the crystal's structure and ground state.", "The magnetic order is undecided, since an order that lay near or below parallel spins in rougher runs has no final run on this structure."]}, "run_times": {"this_property": ["r²SCAN+rVV10 single point with electric field gradients (24 atoms, 48 k-points, spin-polarised, 800 eV cutoff): 16 min on 32 vCPUs (Intel Xeon)."]}}